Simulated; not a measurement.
{"formula": "TlCr5S8", "space_group": "C2/m", "property": "electronic permittivity and Born charges", "method": {"name": "HSE06 perturbation theory, with the ions held, on the structure from r²SCAN, in its magnetic order", "program": "dft", "known_error": "In our tests of HSE06 on 15 magnetic insulators, beside four in which it gave no value or didn't finish, the electronic permittivity was typically 6% from the measured one, and no crystal's mean error was much over 10%, except in two compounds of Eu, whose values were 20 and 51% too high."}, "notes": ["The indices and the reflectance, at normal incidence, hold well below the gap and above the vibrations, and the polarisability is by Clausius and Mossotti's relation. A single permittivity is a mean over directions, and the single index and the reflectance follow from the mean electronic permittivity. The principal indices are listed lowest first, and the birefringence is their spread.", "Tensors have x along a and y in the plane of a and b, and a Born tensor is that of the atom at its site's listed position, with a row for each direction of the field. An element's sites are numbered in the structure's order.", "The structure's stability wasn't tested in HSE06.", "The values leave out spin–orbit coupling.", "The remaining notes are on the crystal's structure and ground state.", "r²SCAN can choose the wrong magnetic order, or give one to a crystal that really has none."], "caution": "Some of these results are doubtful; see the notes after them.", "values": {"electronic_permittivity": 8.7, "refractive_index": 2.95, "principal_refractive_indices": [2.811, 2.965, 3.065], "birefringence": 0.254, "reflectance_below_the_gap": 0.244, "electronic_polarisability_Å3_per_formula_unit": 44.6, "electronic_permittivity_tensor": [[8.27, 0, 0.44], [0, 9.4, 0], [0.44, 0, 8.42]], "born_charges_e": [{"site": "Tl", "mean": 2.37, "tensor": [[2.48, 0, 0.02], [0, 1.8, 0], [0.13, 0, 2.83]]}, {"site": "Cr1", "mean": 2.21, "tensor": [[3.01, 0, 0.21], [0, 2.61, 0], [-0.07, 0, 1.02]]}, {"site": "Cr2", "mean": 2.41, "tensor": [[2.69, 0, -0.01], [0, 3.03, 0], [0.1, 0, 1.51]]}, {"site": "Cr3", "mean": 2.5, "tensor": [[1.37, 0, 0.4], [0, 2.77, 0], [0.46, 0, 3.37]]}, {"site": "S1", "mean": -1.73, "tensor": [[-2.32, 0, -0.51], [0, -1.17, 0], [-0.54, 0, -1.71]]}, {"site": "S2", "mean": -2.14, "tensor": [[-1.46, 0, 0.36], [0, -2.9, 0], [0.48, 0, -2.07]]}, {"site": "S3", "mean": -1.6, "tensor": [[-1.47, 0, -0.21], [0, -1.82, 0], [-0.26, 0, -1.53]]}, {"site": "S4", "mean": -1.72, "tensor": [[-1.56, 0, -0.14], [0, -2.11, 0], [-0.28, 0, -1.49]]}]}, "structure": {"cell": {"a": 17.769, "b": 3.48, "c": 8.686, "beta": 104.87}, "sites": [["Tl", "2a", 0, 0, 0], ["Cr", "2d", 0, 0.5, 0.5], ["Cr", "4i", 0.1573, 0, 0.4794], ["Cr", "4i", 0.2051, 0, 0.8326], ["S", "4i", 0.0745, 0, 0.6547], ["S", "4i", 0.2615, 0, 0.3448], ["S", "4i", 0.3292, 0, 0.0138], ["S", "4i", 0.4142, 0, 0.6737]], "relaxed_in": "r²SCAN", "starting_structure": "a calculated one from the Materials Project"}, "ground_state": {"method": "r²SCAN", "program": "dft", "energy_above_hull_meV_per_atom": 0, "magnetic_order": "antiferromagnetic"}, "notes_on_the_results": {"notes": ["Those differ slightly, which adds to the error of any difference between the runs, and can by itself fail a check.", "The field's first k-mesh was too coarse, so HSE06's response is from a finer one.", "Where the gap without exact exchange is narrow or closed, as it is here, HSE06's electronic permittivity can be far off.", "The remaining notes are on the crystal's structure and ground state.", "Against the structure on which the magnetic orders were first compared, the lowest one's relaxation strains the crystal by up to 1.4% and shifts atoms by up to 0.09 Å.", "Without a U, the gap in r²SCAN of a compound with moments on an open d shell can be several times too narrow."]}, "run_times": {"this_property": ["HSE06 single point (28 atoms, 20 k-points, spin-polarised): 1.9 min on 16 vCPUs (Intel Xeon).", "HSE06 DFPT permittivity and Born charges with their ground state (28 atoms, 20 k-points, spin-polarised): 1.9 h on 32 vCPUs (Intel Xeon).", "PBEsol+U single point, 2 runs (28 atoms, spin-polarised): 11 s (40 k-points) and 22 s (96 k-points) on 16 vCPUs.", "PBEsol+U single point with band energies, 3 runs (28 atoms, 96 k-points, spin-polarised): from 46 s (bands at 15 k-points) to 2.2 min (bands at 99 k-points) on 16 vCPUs (Intel Xeon), summing to 4.0 min.", "HSE06 DFPT permittivity and Born charges with their ground state (28 atoms, 90 k-points, further k-points of its own for the field's response, spin-polarised): 59 min on 32 vCPUs (Intel Xeon).", "Together these used 93 vCPU-hours."]}}